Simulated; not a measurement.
{"formula": "RbMnPaN3", "space_group": "P2_1/m", "property": "relaxed structure and formation energy", "method": {"name": "r²SCAN", "program": "dft", "known_error": "On compounds of Pa to Cm in our tests, with or without rVV10, it missed over 50 measured formation enthalpies by 0.07 to 0.08 eV per atom and 147 volumes by 2.2% on average. Its competing phases and elements may have used any of our builds. Put on one zero, their energies agreed within 0.13 meV per atom in nine of ten, but about one magnetic run in fifty ended in another state."}, "notes": ["A learned potential took the relaxation's first steps, and DFT finished it. No distortion of lower symmetry was looked for, except any that an order of spins or orbitals brings, so the crystal may be unstable against one.", "The values with spin–orbit coupling rest on a further run, with no atom moved and the spins started along c. All the others leave it out. With Pa to Cm we haven't tested the coupling's effect on the formation energy against measurement, and it can differ much between functionals and between programs.", "The hull is built from a list of measured and predicted phases of these elements, in the same method. Most of those were relaxed by a learned potential and then loosely by DFT, which in a few left the potential's cell as it was.", "In our tests the cohesive energies of 22 transition metals missed by 0.4 eV per atom on average, and a compound carries its elements' errors in proportion.", "In our tests the cohesive energies of Th to Cm missed by up to 1 eV per atom.", "A label such as N1 counts that element's sites, in the structure's order.", "Our list of phases has no other structure of this formula, so none was compared.", "Few compounds of Pa have been made, so a missing competing phase is likelier than usual.", "Protactinium has no stable isotope, so this crystal is radioactive.", "r²SCAN can choose the wrong magnetic order, or give one to a crystal that really has none."], "caution": "Some of these results are doubtful; see the notes after them.", "values": {"formation_energy_eV_per_atom": -1.074, "energy_above_hull_meV_per_atom": 28, "cohesive_energy_eV_per_atom": 5.19, "band_gap_eV": 1.33, "gap_is_direct": false, "least_direct_gap_eV": 1.34, "density_g_per_cm3": 5.87, "volume_Å3_per_atom": 19.5, "magnetic_order": "antiferromagnetic", "kind_of_order_is_decided_in_this_method": true, "net_moment_μB_per_formula_unit": 0.0, "formation_energy_with_spin_orbit_eV_per_atom": -1.087, "band_gap_with_spin_orbit_eV": 1.33, "dimensions_of_bonding": 3, "is_polar": false, "nearest_neighbours_Å": {"Mn–N": 1.91, "Pa–N": 2.25, "Rb–N": 3.08}, "neighbours": {"Rb": "8 N at 3.08 to 3.64 Å, 2 Mn at 3.48 Å and 2 Rb at 3.62 Å", "Mn": "4 N (1 at 1.91 and 3 at 1.93 Å), 2 Mn at 2.57 Å and 2 Pa at 3.11 Å", "Pa": "6 N at 2.25 to 2.44 Å, 2 Mn at 3.11 Å and 4 Pa (2 at 3.54 and 2 at 3.62 Å)", "N1": "1 Mn at 1.91 Å, 2 Pa at 2.29 Å and 3 Rb (1 at 3.08 and 2 at 3.31 Å)", "N2": "3 Pa (1 at 2.25 and 2 at 2.31 Å) and 2 Rb at 3.14 Å", "N3": "3 Mn at 1.93 Å, 1 Pa at 2.44 Å and 3 Rb (2 at 3.63 and 1 at 3.64 Å)"}, "shortest_distances_of_other_pairs_Å": {"Rb–Pa": 3.9}, "lowest_mixture_of_other_formulas": [{"formula": "RbPaN2", "space_group": "R-3m", "share_of_atoms": 0.667, "formation_energy_eV_per_atom": -1.359, "structure_is_from": "Alexandria"}, {"formula": "MnN", "space_group": "Fm-3m", "share_of_atoms": 0.333, "formation_energy_eV_per_atom": -0.587, "structure_is_from": "the Materials Project"}], "energy_above_that_mixture_meV_per_atom": 28}, "structure": {"cell": {"a": 8.01, "b": 3.618, "c": 8.405, "beta": 106.16}, "sites": [["Rb", "2e", 0.192, 0.25, 0.2116], ["Mn", "2e", 0.0749, 0.25, 0.6036], ["Pa", "2e", 0.658, 0.25, 0.1512], ["N", "2e", 0.1649, 0.25, 0.8388], ["N", "2e", 0.5266, 0.25, 0.8773], ["N", "2e", 0.8586, 0.25, 0.43]], "relaxed_in": "r²SCAN", "before_relaxation": {"source": "a calculated one from the Alexandria database", "space_group": "P2_1/m", "cell": {"a": 8.158, "b": 3.56, "c": 8.304, "beta": 106.98}, "sites": [["Rb", "2e", 0.1932, 0.25, 0.2145], ["Mn", "2e", 0.0734, 0.25, 0.5948], ["Pa", "2e", 0.6558, 0.25, 0.1592], ["N", "2e", 0.1637, 0.25, 0.8292], ["N", "2e", 0.5261, 0.25, 0.8761], ["N", "2e", 0.8519, 0.25, 0.4431]]}}, "notes_on_the_results": {"notes": ["Through its 4 N, Mn shares edges with 2 Mn and 2 Pa, and corners with 2 Mn (Mn–N–Mn 139°) and 1 Pa. Through its 6 N, Pa shares edges with 2 Mn and 4 Pa, and a corner with 1 Mn. That count leaves out Rb.", "The formation energy is relative to bcc Rb, antiferromagnetic δ-Mn (lower in r²SCAN than its usual form), tetragonal Pa and N₂ molecules.", "The band gap is indirect, from the zone-boundary point k = (0.5, 0, 0) to the zone-boundary point k = (0.5, 0, −0.5). The least direct gap lies at the zone-boundary point k = (0.5, 0, −0.5). Here k is in the reciprocal axes of the conventional cell.", "Without a U, the gap in r²SCAN of a compound with moments on an open d shell can be several times too narrow."]}, "run_times": {"relaxation_and_ground_state": ["The learned potential PET-OMat, first guess at the structure, which DFT may not use (12 atoms): 13 s on 4 vCPUs (AMD EPYC).", "r²SCAN single point, 6 runs (12 atoms, spin-polarised): from 14 s (48 k-points, light settings) to 26 s (40 k-points) on 4 vCPUs (Intel Xeon), summing to 1.8 min.", "r²SCAN single point, 22 runs (spin-polarised): from 7 s (24 atoms, 24 k-points, light settings) to 57 s (24 atoms, 96 k-points) on 16 vCPUs, summing to 7.6 min.", "r²SCAN relaxation, 5 runs (spin-polarised): from 9 s (12 atoms, 40 k-points, 2 steps) to 66 s (12 atoms, 168 k-points, 15 steps) on 16 vCPUs (Intel Xeon), summing to 2.7 min.", "r²SCAN single point with band energies, 2 runs (12 atoms, 168 k-points, spin-polarised): 31 s (bands at 45 k-points) and 42 s (bands at 109 k-points) on 16 vCPUs (Intel Xeon).", "r²SCAN single point with band energies (12 atoms, 24 k-points, bands at 14 k-points, spin-polarised): 24 s on 4 vCPUs (Intel Xeon).", "r²SCAN+SOC single point with band energies (12 atoms, 24 k-points, bands at 14 k-points): 16 s on 16 vCPUs (Intel Xeon).", "Together these used 3.3 vCPU-hours."]}}